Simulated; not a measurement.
{"formula": "Ti6FeZn", "space_group": "I4/mmm", "property": "relaxed structure and formation energy", "method": {"name": "r²SCAN", "program": "dft", "known_error": "On magnetic metals in our tests, it missed measured formation enthalpies by 0.08 eV per atom and volumes by 2% on average. Its competing phases and elements may have used any of our builds. Put on one zero, their energies agreed within 0.13 meV per atom in nine of ten, but about one magnetic run in fifty ended in another state."}, "notes": ["A learned potential took the relaxation's first steps, and DFT finished it. No distortion of lower symmetry was looked for, except any that an order of spins or orbitals brings, so the crystal may be unstable against one.", "The hull is built from a list of measured and predicted phases of these elements, in the same method. Most of those were relaxed by a learned potential and then loosely by DFT, which in a few left the potential's cell as it was.", "In our tests the cohesive energies of 22 transition metals missed by 0.4 eV per atom on average, and a compound carries its elements' errors in proportion.", "The states at the Fermi level are averaged over about 0.1 eV.", "A label such as Ti1 counts that element's sites, in the structure's order.", "The formation energy is relative to ω-Ti (lower in r²SCAN than its usual form), ferromagnetic bcc Fe and hcp Zn.", "Our list of phases has no other structure of this formula, so none was compared.", "r²SCAN puts the magnetic metals Cr, Fe and Co too low in energy beside many of their compounds, so one that has been made can seem unstable, most of all where that element is among its competing phases. In our tests, the formation energies of CoSb, Co₂P, Zr₂Co, HfCo₂, FeGe, FeSi and Cr₃Si lay about 0.1 to 0.2 eV per atom above measured ones, but those of Pt's alloys with Cr or Fe (CrPt₃, FePt, FePt₃ and Fe₃Pt) lay about as far below.", "r²SCAN can give a metal moments that are too large, or that the real one lacks, and can choose the wrong order."], "caution": "Some of these results are doubtful; see the notes after them.", "structure": {"cell": {"a": 4.233, "c": 14.137}, "sites": [["Ti", "4e", 0, 0, 0.249], ["Ti", "8g", 0, 0.5, 0.1135], ["Fe", "2a", 0, 0, 0], ["Zn", "2b", 0, 0, 0.5]], "relaxed_in": "r²SCAN", "before_relaxation": {"source": "a calculated one from the Alexandria database", "space_group": "I4/mmm", "cell": {"a": 4.241, "c": 13.932}, "sites": [["Ti", "4e", 0, 0, 0.25], ["Ti", "8g", 0, 0.5, 0.1137], ["Fe", "2a", 0, 0, 0], ["Zn", "2b", 0, 0, 0.5]]}}, "values": {"formation_energy_eV_per_atom": -0.054, "energy_above_hull_meV_per_atom": 71, "cohesive_energy_eV_per_atom": 4.33, "band_gap_eV": 0.0, "states_at_fermi_level_per_eV_per_atom": 1.02, "unenhanced_sommerfeld_coefficient_mJ_per_K2_per_mol_of_atoms": 2.41, "density_g_per_cm3": 5.36, "volume_Å3_per_atom": 15.83, "magnetic_order": "ferrimagnetic", "kind_of_order_is_decided_in_this_method": false, "net_moment_μB_per_formula_unit": 0.56, "dimensions_of_bonding": 3, "is_polar": false, "nearest_neighbours_Å": {"Ti–Fe": 2.66, "Ti–Zn": 2.66, "Ti–Ti": 2.85}, "neighbours": {"Ti1": "12 Ti (4 at 2.85, 4 at 2.87 and 4 at 2.99 Å) [cuboctahedron]", "Ti2": "2 Fe at 2.66 Å, 2 Zn at 2.66 Å and 9 Ti at 2.85 to 3.21 Å", "Fe": "8 Ti at 2.66 Å and 4 Zn at 2.99 Å [distorted cuboctahedron]", "Zn": "8 Ti at 2.66 Å and 4 Fe at 2.99 Å [distorted cuboctahedron]"}, "lowest_mixture_of_other_formulas": [{"formula": "Ti2Zn", "space_group": "I4/mmm", "share_of_atoms": 0.375, "formation_energy_eV_per_atom": -0.18, "structure_is_from": "the Materials Project"}, {"formula": "Ti", "share_of_atoms": 0.375}, {"formula": "TiFe", "space_group": "Pm-3m", "share_of_atoms": 0.25, "formation_energy_eV_per_atom": -0.228, "structure_is_from": "the Materials Project"}], "energy_above_that_mixture_meV_per_atom": 71}, "notes_on_the_results": {"notes": ["The magnetic order is undecided, since the lowest states are too close to rank with confidence."]}, "run_times": {"relaxation_and_ground_state": ["The learned potential PET-OMat, first guess at the structure, which DFT may not use (8 atoms): 12 s on 4 vCPUs (AMD EPYC).", "r²SCAN single point, 5 runs (8 atoms, spin-polarised): from 25 s (400 k-points, light settings) to 60 s (576 k-points, light settings) on 4 vCPUs, summing to 3.7 min.", "r²SCAN relaxation, 2 runs (spin-polarised, 5 steps): 14 s (8 atoms, 400 k-points) and 18 s (16 atoms, 243 k-points) on 16 vCPUs (AMD EPYC).", "r²SCAN single point, 6 runs (8 atoms): from 10 s (400 k-points, spin-polarised, light settings) to 46 s (800 k-points, spin-polarised) on 4 vCPUs, summing to 3.1 min.", "r²SCAN single point, 8 runs (spin-polarised): from 8 s (16 atoms, 196 k-points, light settings) to 58 s (32 atoms, 144 k-points, light settings) on 16 vCPUs (AMD EPYC), summing to 3.1 min.", "r²SCAN single point with band energies (8 atoms, 784 k-points, bands at 172 k-points, spin-polarised): 20 s on 16 vCPUs (Intel Xeon).", "Together these used 92 vCPU-minutes."]}}